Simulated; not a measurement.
{"formula": "Rb3Ag2CrF9", "space_group": "P-3m1", "property": "relaxed structure and formation energy", "method": {"name": "r²SCAN+U (U = 1 eV on Cr)", "program": "dft", "known_error": "On oxides and halides with a U in our tests, it missed measured formation enthalpies by 0.03 eV per atom and volumes by 1% on average. Its competing phases and elements may have used any of our builds. Put on one zero, their energies agreed within 0.13 meV per atom in nine of ten, but about one magnetic run in fifty ended in another state."}, "notes": ["A learned potential took the relaxation's first steps, and DFT finished it. No distortion of lower symmetry was looked for, except any that an order of spins or orbitals brings, so the crystal may be unstable against one.", "The hull is built from a list of measured and predicted phases of these elements, in the same method. Most of those were relaxed by a learned potential and then loosely by DFT, which in a few left the potential's cell as it was.", "The energies of the metals with a U, and of O₂, F₂ and Cl₂, each have a shift that is fitted to measured formation enthalpies.", "In our tests on fluorides of Cr and Co, the method favoured the metal's higher valence by about 0.2 eV per metal atom, which bears on the energy above the hull.", "The states at the Fermi level are averaged over about 0.1 eV.", "A label such as Rb1 counts that element's sites, in the structure's order.", "The formation energy is relative to bcc Rb, fcc Ag, Cr's fitted energy and F₂'s fitted energy.", "Our list of phases has no other structure of this formula, so none was compared.", "r²SCAN+U can choose the wrong magnetic order, or give one to a crystal that really has none."], "caution": "Some of these results are doubtful; see the notes after them.", "structure": {"cell": {"a": 6.102, "c": 7.501}, "sites": [["Rb", "1a", 0, 0, 0], ["Rb", "2d", "1/3", "2/3", 0.3168], ["Ag", "2d", "1/3", "2/3", 0.8216], ["Cr", "1b", 0, 0, 0.5], ["F", "3e", 0.5, 0, 0], ["F", "6i", 0.149, 0.851, 0.6465]], "relaxed_in": "r²SCAN+U (U = 1 eV on Cr)", "before_relaxation": {"source": "a calculated one from the Alexandria database", "space_group": "P-3m1", "cell": {"a": 6.226, "c": 7.649}, "sites": [["Rb", "1a", 0, 0, 0], ["Rb", "2d", "1/3", "2/3", 0.3162], ["Ag", "2d", "1/3", "2/3", 0.8232], ["Cr", "1b", 0, 0, 0.5], ["F", "3e", 0.5, 0, 0], ["F", "6i", 0.1491, 0.8509, 0.6468]]}}, "values": {"formation_energy_eV_per_atom": -2.515, "energy_above_hull_meV_per_atom": 17, "band_gap_eV": 0.0, "states_at_fermi_level_per_eV_per_atom": 0.19, "unenhanced_sommerfeld_coefficient_mJ_per_K2_per_mol_of_atoms": 0.45, "density_g_per_cm3": 4.77, "volume_Å3_per_atom": 16.12, "magnetic_order": "ferromagnetic", "kind_of_order_is_decided_in_this_method": true, "net_moment_μB_per_formula_unit": 4.0, "dimensions_of_bonding": 3, "is_polar": false, "nearest_neighbours_Å": {"Cr–F": 1.92, "Ag–F": 2.21, "Rb–F": 2.96}, "neighbours": {"Rb1": "12 F (6 at 3.05 and 6 at 3.08 Å) [RbF₁₂ cuboctahedron]", "Rb2": "12 F (3 at 2.96, 6 at 3.07 and 3 at 3.15 Å) [RbF₁₂ cuboctahedron]", "Ag": "6 F (3 at 2.21 and 3 at 2.35 Å) [AgF₆ octahedron]", "Cr": "6 F at 1.92 Å [CrF₆ octahedron]", "F1": "2 Ag at 2.21 Å (180° apart) and 4 Rb (2 at 2.96 and 2 at 3.05 Å)", "F2": "1 Cr at 1.92 Å, 1 Ag at 2.35 Å (Cr–F–Ag 179°) and 4 Rb (2 at 3.07, 1 at 3.08 and 1 at 3.15 Å)"}, "shortest_distances_of_other_pairs_Å": {"Rb–Ag": 3.67, "Rb–Cr": 3.75}, "lowest_mixture_of_other_formulas": [{"formula": "Rb2AgCrF6", "space_group": "Fm-3m", "share_of_atoms": 0.667, "formation_energy_eV_per_atom": -2.757, "structure_is_from": "the Materials Project"}, {"formula": "RbAgF3", "space_group": "I4/mcm", "share_of_atoms": 0.333, "formation_energy_eV_per_atom": -2.08, "structure_is_from": "the Materials Project"}], "energy_above_that_mixture_meV_per_atom": 17}, "notes_on_the_results": {"notes": ["Through its 6 F, Ag shares corners with 3 Ag (Ag–F–Ag 180°) and 3 Cr. Through its 6 F, Cr shares corners with 6 Ag. That count leaves out Rb.", "The Cr ions lie on a symmetry axis and, by a rough count from the net moment, may have their d level partly filled. Uniform strains that split it led to no clearly lower state, but no run started from a Jahn–Teller distortion that alternates from ion to ion. So r²SCAN+U could have missed a gap that needs such a distortion, or an order of the orbitals or charges.", "Occupations of the d shells' natural orbitals, out of 1 for each spin, with U = 1 eV on Cr: Cr, majority 0.98 × 3, 0.25 × 2 and minority 0.19 × 2, 0.09 × 3.", "The electrons with a U may settle in several states, and this is the lowest that a search found in this cell.", "Its Fermi level lies about 0.2 eV below a gap of about 2.8 eV, with 1 hole between them for every 15 atoms.", "The crystal comes out as a metal with its U, which suits insulators: a U favours moments, and an order of charges or orbitals that would open a gap can be missed."]}, "run_times": {"relaxation_and_ground_state": ["The learned potential PET-OMat, first guess at the structure, which DFT may not use (15 atoms): 9 s on 4 vCPUs (Intel Xeon).", "r²SCAN+U single point, 10 runs (15 atoms, spin-polarised): from 11 s (36 k-points) to 33 s (4×4×4 k-mesh, light settings) on 4 vCPUs (Intel Xeon), summing to 3.8 min.", "r²SCAN+U single point, 13 runs (spin-polarised): from 10 s (15 atoms, 192 k-points, light settings) to 64 s (30 atoms, 243 k-points) on 16 vCPUs (Intel Xeon), summing to 6.1 min.", "r²SCAN+U search for the lowest filling of the orbitals, 2 runs (15 atoms, 18 k-points, spin-polarised, light settings): 25 to 40 s each on 4 vCPUs (Intel Xeon).", "r²SCAN+U relaxation (15 atoms, 144 k-points, spin-polarised, 6 steps): 22 s on 16 vCPUs (Intel Xeon).", "r²SCAN+U single point, 4 runs (15 atoms, light settings): from 22 s (100 k-points) to 2.2 min (4×4×4 k-mesh, spin-polarised) on 4 vCPUs (Intel Xeon), summing to 5.0 min.", "r²SCAN+U single point with band energies, 3 runs (15 atoms, 486 k-points, spin-polarised): from 27 s (bands at 42 k-points) to 29 s (bands at 117 k-points) on 16 vCPUs (Intel Xeon), summing to 84 s.", "Together these used 2.8 vCPU-hours."]}}